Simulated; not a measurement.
{"material": "monolayer antimonene on Pt(110)", "family": "contacts to monolayer semiconductors", "design": {"channel": "antimonene", "contact": "Pt", "face": "(110)"}, "system": "monolayer antimonene on Pt(110)", "channel": "antimonene", "contact": "Pt", "contact_structure": "fcc", "contact_face": "(110)", "method": "One unstrained sheet on a slab of the contact, relaxed in r²SCAN+rVV10 by our DFT code, with 0.1 eV of Gaussian smearing, from a structure that the learned potential PET-MAD had chosen and relaxed. The Fermi level and the electrostatic potential are from r²SCAN+rVV10 single points in our DFT code. The work of separation is from r²SCAN+rVV10 single points on the whole and its two parts, in our DFT code. The free sheet's HSE06 band edges, from our DFT code, with corrections for spin–orbit coupling and the k-mesh from r²SCAN+rVV10 in VASP 6.6.1 (our patched build), are placed by the electrostatic potential at the sheet's innermost atoms. The values are the cells' weighted mean. The sheet can shift the work function even of this contact's underside, so that is taken from a single point on each bare slab, with the contact's atoms left in place, in r²SCAN+rVV10 in our DFT code. The change in the vacuum level is counted from that bare underside too, so it includes any change that the sheet makes by moving the contact's top atoms.", "check_against_measurements": {"summary": "Against published spectra of 18 monolayers on clean conductors (such as those of Bruix et al.), hole barriers were 0.20 eV off (root mean square, and 0.64 at worst), and the change from one channel to another 0.13 eV off, while three monolayer transistors' electron barriers (Xing et al. and Liu et al.) were 0.16 to 0.63 eV under the calculated ones. The change from one contact to another is much less sure: in those spectra it was 0.23 eV off, no better than predicting no change (0.20), and in devices, mostly of thicker flakes that were calculated as one sheet, it was 0.34 eV off against 0.42, a gain that rests on one laboratory's series, with only 5 of 14 large calculated changes measured at half their size or more. One more measured contact gave no result, as its relaxation didn't settle. A later comparison, with one spectrum each of MoSSe, WSSe, PtTe₂, phosphorene, arsenene and PbI₂ (such as that of Sakano et al.), was worse: their hole barriers were 0.38 eV off (0.73 for phosphorene), and a change of channel 0.41 eV, against 0.73 for predicting none. Beyond those, only the dichalcogenides of Mo and W, PtSe₂, InSe and GaSe were compared. The other properties, the metallic compounds and most of the other contacts weren't.", "properties": {"electron barrier": {"bar": "missed, with an error of 0.23 eV in a change of contact in spectra, against 0.20 for predicting no change, though it met the bar in devices and, over all the spectra, for a change of channel", "least_change_taken_as_resolved": "0.45 eV"}, "hole barrier": {"bar": "missed, with an error of 0.23 eV in a change of contact in spectra, against 0.20 for predicting no change, though it met the bar in devices and, over all the spectra, for a change of channel", "least_change_taken_as_resolved": "0.45 eV"}}, "failed": {"a barrier's change between two contacts, against spectra": "an error in a change of 0.23 eV, against a bar of 0.40 and 0.20 for predicting no change, though it beat that against devices"}}, "limits": "This is an ideal, clean and static contact to an undoped sheet, unlike a metal that is evaporated straight onto one. The free sheet's edges are moved rigidly, which leaves out the contact's screening of the gap and the mixing of their states. Barriers read from transistors can be far lower. Only pure Fe, Co and Ni have spin, and no charge density wave is looked for, though a contact's free top layer can relax into one. A thin slab's work function and the change in its vacuum level swing with its thickness, and the sheet can settle differently on each slab. Here the two slabs' changes are 0.20 eV apart (3.6% of the work function).", "caution": "Some of these results are doubtful; see the notes after them.", "definitions": "The electron barrier is the sheet's conduction edge less the Fermi level, and the hole barrier the Fermi level less its valence edge. The spacing is between the two facing planes of atoms. The work of separation parts the two without letting either relax.", "free_sheet": {"structure": "buckled honeycomb", "lattice_A": [4.071, 4.071], "ionisation_energy_eV": 4.9, "electron_affinity_eV": 3.431}, "values": {"electron_barrier_eV": 0.823, "hole_barrier_eV": 0.646, "work_function_of_slab_underside_eV": 5.399, "vacuum_level_change_on_adding_sheet_eV": -1.098, "rigid_work_of_separation_J_per_m2": 3.771, "spacing_between_outer_planes_A": 1.802}, "cells": [{"contact_thickness": "6 planes", "contact_strains": [0.0236, -0.0347], "area_A2": 129.15, "weight": 0.5, "values": {"electron_barrier_eV": 0.834, "hole_barrier_eV": 0.636, "work_function_of_slab_underside_eV": 5.466, "vacuum_level_change_on_adding_sheet_eV": -1.196, "rigid_work_of_separation_J_per_m2": 3.968, "spacing_between_outer_planes_A": 1.711}, "largest_force_eV_per_A": 0.023, "structure_from_learned_potential": {"cell_A": [[-2.035, 10.576, 0.0], [-12.212, 0.0, 0.0], [0.0, 0.0, 25.181]], "symbols": ["Sb", "Sb", "Sb", "Sb", "Sb", "Sb", "Sb", "Sb", "Sb", "Sb", "Sb", "Sb", "Sb", "Sb", "Sb", "Sb", "Sb", "Sb", "Pt", "Pt", "Pt", "Pt", "Pt", "Pt", "Pt", "Pt", "Pt", "Pt", "Pt", "Pt", "Pt", "Pt", "Pt", "Pt", "Pt", "Pt", "Pt", "Pt", "Pt", "Pt", "Pt", "Pt", "Pt", "Pt", "Pt", "Pt", "Pt", "Pt", "Pt", "Pt", "Pt", "Pt", "Pt", "Pt", "Pt", "Pt", "Pt", "Pt", "Pt", "Pt", "Pt", "Pt", "Pt", "Pt", "Pt", "Pt", "Pt", "Pt", "Pt", "Pt", "Pt", "Pt", "Pt", "Pt", "Pt", "Pt", "Pt", "Pt", "Pt", "Pt", "Pt", "Pt", "Pt", "Pt", "Pt", "Pt", "Pt", "Pt", "Pt", "Pt"], "positions_A": [[-15.994, 8.702, 14.986], [-14.649, 10.761, 17.075], [-18.817, 13.555, 16.186], [-17.083, 14.799, 18.026], [-20.278, 16.58, 16.086], [-18.364, 18.234, 17.683], [-12.031, 9.725, 15.296], [-9.485, 10.905, 18.101], [-15.028, 13.432, 16.646], [-12.844, 14.784, 17.923], [-15.917, 17.031, 16.294], [-13.548, 17.602, 17.848], [-8.356, 10.217, 15.46], [-5.328, 10.388, 16.956], [-10.759, 12.947, 16.319], [-8.635, 13.582, 18.181], [-12.96, 15.348, 15.032], [-11.045, 17.957, 16.396], [-0.034, 0.165, 14.407], [-0.512, 2.719, 14.108], [-4.365, 1.894, 13.896], [-8.282, 0.916, 14.13], [-1.092, 5.337, 14.044], [-4.914, 4.54, 14.099], [-8.84, 3.557, 13.956], [-1.46, 7.986, 14.028], [-5.533, 7.156, 13.883], [-9.078, 6.279, 14.07], [-5.989, 9.911, 14.337], [-9.908, 8.759, 13.971], [-12.077, 9.716, 12.523], [-10.558, 1.733, 12.65], [-2.136, 0.92, 12.66], [-6.059, 0.061, 12.575], [-11.042, 4.375, 12.446], [-2.689, 3.562, 12.61], [-6.643, 2.681, 12.592], [-11.527, 7.065, 12.546], [-3.227, 6.179, 12.566], [-7.114, 5.307, 12.551], [-3.729, 8.862, 12.399], [-7.628, 7.995, 12.499], [-9.837, 8.813, 11.169], [-8.311, 0.881, 11.169], [-12.212, 0.0, 11.169], [-5.936, 9.694, 11.169], [-8.82, 3.525, 11.169], [-12.721, 2.644, 11.169], [-4.41, 1.763, 11.169], [-9.328, 6.169, 11.169], [-13.23, 5.288, 11.169], [-4.919, 4.407, 11.169], [-13.738, 7.932, 11.169], [-5.428, 7.05, 11.169], [-7.632, 7.932, 9.713], [-6.106, 0.0, 9.713], [-12.042, 9.694, 9.713], [-3.731, 8.813, 9.713], [-6.615, 2.644, 9.713], [-10.516, 1.763, 9.713], [-2.205, 0.881, 9.713], [-7.124, 5.288, 9.713], [-11.025, 4.407, 9.713], [-2.714, 3.525, 9.713], [-11.533, 7.05, 9.713], [-3.223, 6.169, 9.713], [-5.428, 7.05, 8.202], [-5.936, 9.694, 8.202], [-9.837, 8.813, 8.202], [-1.526, 7.932, 8.202], [-4.41, 1.763, 8.202], [-8.311, 0.881, 8.202], [0.0, 0.0, 8.202], [-4.919, 4.407, 8.202], [-8.82, 3.525, 8.202], [-0.509, 2.644, 8.202], [-9.328, 6.169, 8.202], [-1.018, 5.288, 8.202], [-3.223, 6.169, 7.0], [-3.731, 8.813, 7.0], [-7.632, 7.932, 7.0], [-11.533, 7.05, 7.0], [-2.205, 0.881, 7.0], [-6.106, 0.0, 7.0], [-12.042, 9.694, 7.0], [-2.714, 3.525, 7.0], [-6.615, 2.644, 7.0], [-10.516, 1.763, 7.0], [-7.124, 5.288, 7.0], [-11.025, 4.407, 7.0]]}, "structure_after_dft": {"cell_A": [[-2.035, 10.576, 0.0], [-12.212, 0.0, 0.0], [0.0, 0.0, 25.181]], "symbols": ["Sb", "Sb", "Sb", "Sb", "Sb", "Sb", "Sb", "Sb", "Sb", "Sb", "Sb", "Sb", "Sb", "Sb", "Sb", "Sb", "Sb", "Sb", "Pt", "Pt", "Pt", "Pt", "Pt", "Pt", "Pt", "Pt", "Pt", "Pt", "Pt", "Pt", "Pt", "Pt", "Pt", "Pt", "Pt", "Pt", "Pt", "Pt", "Pt", "Pt", "Pt", "Pt", "Pt", "Pt", "Pt", "Pt", "Pt", "Pt", "Pt", "Pt", "Pt", "Pt", "Pt", "Pt", "Pt", "Pt", "Pt", "Pt", "Pt", "Pt", "Pt", "Pt", "Pt", "Pt", "Pt", "Pt", "Pt", "Pt", "Pt", "Pt", "Pt", "Pt", "Pt", "Pt", "Pt", "Pt", "Pt", "Pt", "Pt", "Pt", "Pt", "Pt", "Pt", "Pt", "Pt", "Pt", "Pt", "Pt", "Pt", "Pt"], "positions_A": [[-15.936, 8.424, 15.027], [-14.656, 10.521, 16.97], [-18.686, 13.749, 16.121], [-16.929, 14.708, 18.105], [-20.625, 16.39, 15.902], [-18.727, 17.906, 17.687], [-12.006, 9.621, 15.32], [-8.274, 10.506, 17.999], [-15.008, 13.243, 16.642], [-12.816, 14.705, 17.939], [-15.846, 16.918, 16.32], [-13.532, 17.542, 17.942], [-8.211, 10.703, 15.119], [-5.489, 10.019, 16.912], [-10.858, 12.871, 16.26], [-8.6, 13.358, 17.97], [-12.976, 15.205, 15.055], [-11.193, 18.096, 16.265], [-0.053, 0.04, 14.306], [-0.474, 2.648, 14.081], [-4.387, 1.793, 13.964], [-8.418, 0.909, 14.041], [-1.061, 5.288, 14.015], [-4.955, 4.459, 13.975], [-8.789, 3.542, 13.978], [-1.394, 7.922, 14.026], [-5.537, 7.058, 13.828], [-9.204, 6.222, 14.007], [-5.913, 9.74, 14.215], [-9.793, 8.811, 14.057], [-12.059, 9.696, 12.522], [-10.572, 1.724, 12.584], [-2.141, 0.936, 12.624], [-6.067, -0.004, 12.473], [-11.037, 4.386, 12.434], [-2.713, 3.533, 12.59], [-6.645, 2.642, 12.548], [-11.497, 7.066, 12.549], [-3.189, 6.175, 12.569], [-7.137, 5.271, 12.51], [-3.743, 8.88, 12.46], [-7.659, 7.932, 12.521], [-9.837, 8.813, 11.152], [-8.311, 0.881, 11.152], [-12.212, 0.0, 11.152], [-5.936, 9.694, 11.152], [-8.82, 3.525, 11.152], [-12.721, 2.644, 11.152], [-4.41, 1.763, 11.152], [-9.328, 6.169, 11.152], [-13.23, 5.288, 11.152], [-4.919, 4.407, 11.152], [-13.738, 7.932, 11.152], [-5.428, 7.05, 11.152], [-7.632, 7.932, 9.754], [-6.106, 0.0, 9.754], [-12.042, 9.694, 9.754], [-3.731, 8.813, 9.754], [-6.615, 2.644, 9.754], [-10.516, 1.763, 9.754], [-2.205, 0.881, 9.754], [-7.124, 5.288, 9.754], [-11.025, 4.407, 9.754], [-2.714, 3.525, 9.754], [-11.533, 7.05, 9.754], [-3.223, 6.169, 9.754], [-5.428, 7.05, 8.249], [-5.936, 9.694, 8.249], [-9.837, 8.813, 8.249], [-1.526, 7.932, 8.249], [-4.41, 1.763, 8.249], [-8.311, 0.881, 8.249], [0.0, 0.0, 8.249], [-4.919, 4.407, 8.249], [-8.82, 3.525, 8.249], [-0.509, 2.644, 8.249], [-9.328, 6.169, 8.249], [-1.018, 5.288, 8.249], [-3.223, 6.169, 7.067], [-3.731, 8.813, 7.067], [-7.632, 7.932, 7.067], [-11.533, 7.05, 7.067], [-2.205, 0.881, 7.067], [-6.106, 0.0, 7.067], [-12.042, 9.694, 7.067], [-2.714, 3.525, 7.067], [-6.615, 2.644, 7.067], [-10.516, 1.763, 7.067], [-7.124, 5.288, 7.067], [-11.025, 4.407, 7.067]]}}, {"contact_thickness": "7 planes", "contact_strains": [0.0236, -0.0347], "area_A2": 129.15, "weight": 0.5, "values": {"electron_barrier_eV": 0.812, "hole_barrier_eV": 0.657, "work_function_of_slab_underside_eV": 5.333, "vacuum_level_change_on_adding_sheet_eV": -1.0, "rigid_work_of_separation_J_per_m2": 3.574, "spacing_between_outer_planes_A": 1.894}, "largest_force_eV_per_A": 0.02, "structure_from_learned_potential": {"cell_A": [[-2.035, 10.576, 0.0], [-12.212, 0.0, 0.0], [0.0, 0.0, 26.63]], "symbols": ["Sb", "Sb", "Sb", "Sb", "Sb", "Sb", "Sb", "Sb", "Sb", "Sb", "Sb", "Sb", "Sb", "Sb", "Sb", "Sb", "Sb", "Sb", "Pt", "Pt", "Pt", "Pt", "Pt", "Pt", "Pt", "Pt", "Pt", "Pt", "Pt", "Pt", "Pt", "Pt", "Pt", "Pt", "Pt", "Pt", "Pt", "Pt", "Pt", "Pt", "Pt", "Pt", "Pt", "Pt", "Pt", "Pt", "Pt", "Pt", "Pt", "Pt", "Pt", "Pt", "Pt", "Pt", "Pt", "Pt", "Pt", "Pt", "Pt", "Pt", "Pt", "Pt", "Pt", "Pt", "Pt", "Pt", "Pt", "Pt", "Pt", "Pt", "Pt", "Pt", "Pt", "Pt", "Pt", "Pt", "Pt", "Pt", "Pt", "Pt", "Pt", "Pt", "Pt", "Pt", "Pt", "Pt", "Pt", "Pt", "Pt", "Pt", "Pt", "Pt", "Pt", "Pt", "Pt", "Pt", "Pt", "Pt", "Pt", "Pt", "Pt", "Pt"], "positions_A": [[-13.847, 4.224, 17.506], [-11.78, 5.371, 19.135], [-15.907, 7.631, 17.156], [-13.075, 9.471, 17.648], [-18.123, 11.316, 17.538], [-16.067, 11.707, 19.518], [-9.412, 4.52, 17.69], [-7.464, 5.912, 19.181], [-11.593, 6.814, 16.556], [-10.204, 9.068, 18.299], [-14.079, 12.259, 17.573], [-12.017, 12.834, 19.51], [-5.501, 4.412, 17.777], [-3.427, 5.691, 19.274], [-7.572, 7.812, 16.739], [-2.931, 9.027, 19.63], [-10.024, 11.814, 17.753], [-7.774, 12.579, 19.313], [0.055, 0.053, 15.479], [-0.478, 2.704, 15.321], [-4.359, 1.808, 15.299], [-8.307, 0.886, 15.287], [-1.069, 5.302, 15.276], [-4.938, 4.4, 15.305], [-8.814, 3.515, 15.378], [-1.61, 7.953, 15.638], [-5.461, 7.037, 15.373], [-9.284, 6.166, 15.47], [-5.931, 9.698, 15.505], [-9.865, 8.864, 15.679], [-12.033, 9.69, 14.072], [-10.506, 1.771, 14.008], [-2.164, 0.869, 14.068], [-6.101, -0.006, 14.049], [-10.983, 4.428, 14.01], [-2.716, 3.532, 14.001], [-6.616, 2.64, 14.035], [-11.535, 7.089, 13.916], [-3.24, 6.21, 14.016], [-7.141, 5.294, 14.028], [-3.696, 8.854, 14.049], [-7.666, 7.951, 13.965], [-9.837, 8.813, 12.565], [-8.311, 0.881, 12.565], [-12.212, 0.0, 12.565], [-5.936, 9.694, 12.565], [-8.82, 3.525, 12.565], [-12.721, 2.644, 12.565], [-4.41, 1.763, 12.565], [-9.328, 6.169, 12.565], [-13.23, 5.288, 12.565], [-4.919, 4.407, 12.565], [-13.738, 7.932, 12.565], [-5.428, 7.05, 12.565], [-7.632, 7.932, 11.141], [-6.106, 0.0, 11.141], [-12.042, 9.694, 11.141], [-3.731, 8.813, 11.141], [-6.615, 2.644, 11.141], [-10.516, 1.763, 11.141], [-2.205, 0.881, 11.141], [-7.124, 5.288, 11.141], [-11.025, 4.407, 11.141], [-2.714, 3.525, 11.141], [-11.533, 7.05, 11.141], [-3.223, 6.169, 11.141], [-5.428, 7.05, 9.72], [-5.936, 9.694, 9.72], [-9.837, 8.813, 9.72], [-1.526, 7.932, 9.72], [-4.41, 1.763, 9.72], [-8.311, 0.881, 9.72], [0.0, 0.0, 9.72], [-4.919, 4.407, 9.72], [-8.82, 3.525, 9.72], [-0.509, 2.644, 9.72], [-9.328, 6.169, 9.72], [-1.018, 5.288, 9.72], [-3.223, 6.169, 8.2], [-3.731, 8.813, 8.2], [-7.632, 7.932, 8.2], [-11.533, 7.05, 8.2], [-2.205, 0.881, 8.2], [-6.106, 0.0, 8.2], [-12.042, 9.694, 8.2], [-2.714, 3.525, 8.2], [-6.615, 2.644, 8.2], [-10.516, 1.763, 8.2], [-7.124, 5.288, 8.2], [-11.025, 4.407, 8.2], [-1.018, 5.288, 7.0], [-1.526, 7.932, 7.0], [-5.428, 7.05, 7.0], [-9.328, 6.169, 7.0], [0.0, 0.0, 7.0], [-5.936, 9.694, 7.0], [-9.837, 8.813, 7.0], [-0.509, 2.644, 7.0], [-4.41, 1.763, 7.0], [-8.311, 0.881, 7.0], [-4.919, 4.407, 7.0], [-8.82, 3.525, 7.0]]}, "structure_after_dft": {"cell_A": [[-2.035, 10.576, 0.0], [-12.212, 0.0, 0.0], [0.0, 0.0, 26.63]], "symbols": ["Sb", "Sb", "Sb", "Sb", "Sb", "Sb", "Sb", "Sb", "Sb", "Sb", "Sb", "Sb", "Sb", "Sb", "Sb", "Sb", "Sb", "Sb", "Pt", "Pt", "Pt", "Pt", "Pt", "Pt", "Pt", "Pt", "Pt", "Pt", "Pt", "Pt", "Pt", "Pt", "Pt", "Pt", "Pt", "Pt", "Pt", "Pt", "Pt", "Pt", "Pt", "Pt", "Pt", "Pt", "Pt", "Pt", "Pt", "Pt", "Pt", "Pt", "Pt", "Pt", "Pt", "Pt", "Pt", "Pt", "Pt", "Pt", "Pt", "Pt", "Pt", "Pt", "Pt", "Pt", "Pt", "Pt", "Pt", "Pt", "Pt", "Pt", "Pt", "Pt", "Pt", "Pt", "Pt", "Pt", "Pt", "Pt", "Pt", "Pt", "Pt", "Pt", "Pt", "Pt", "Pt", "Pt", "Pt", "Pt", "Pt", "Pt", "Pt", "Pt", "Pt", "Pt", "Pt", "Pt", "Pt", "Pt", "Pt", "Pt", "Pt", "Pt"], "positions_A": [[-13.843, 4.476, 17.741], [-11.533, 4.72, 19.461], [-16.004, 8.659, 16.555], [-12.885, 9.575, 17.479], [-19.042, 11.227, 17.476], [-16.921, 11.168, 19.476], [-9.343, 4.974, 17.609], [-7.345, 5.758, 19.497], [-11.595, 6.99, 16.585], [-9.68, 9.964, 17.688], [-15.003, 12.18, 17.55], [-12.882, 12.463, 19.478], [-5.289, 5.175, 17.597], [-3.38, 5.87, 19.589], [-7.609, 7.861, 16.624], [-2.975, 8.791, 19.395], [-10.529, 12.743, 17.684], [-8.276, 13.59, 19.38], [-0.06, 0.052, 15.551], [-0.493, 2.687, 15.232], [-4.371, 1.767, 15.229], [-8.285, 0.834, 15.426], [-1.043, 5.298, 15.384], [-4.921, 4.336, 15.226], [-8.83, 3.502, 15.42], [-1.56, 7.972, 15.384], [-5.427, 6.934, 15.472], [-9.304, 6.151, 15.334], [-5.958, 9.688, 15.496], [-9.857, 8.788, 15.347], [-12.065, 9.733, 13.991], [-10.494, 1.757, 14.013], [-2.182, 0.883, 13.961], [-6.097, -0.005, 13.983], [-11.008, 4.388, 13.974], [-2.7, 3.54, 13.975], [-6.657, 2.611, 13.992], [-11.561, 7.06, 13.885], [-3.228, 6.175, 13.987], [-7.127, 5.248, 13.973], [-3.754, 8.82, 13.875], [-7.602, 7.923, 13.891], [-9.837, 8.813, 12.538], [-8.311, 0.881, 12.538], [-12.212, 0.0, 12.538], [-5.936, 9.694, 12.538], [-8.82, 3.525, 12.538], [-12.721, 2.644, 12.538], [-4.41, 1.763, 12.538], [-9.328, 6.169, 12.538], [-13.23, 5.288, 12.538], [-4.919, 4.407, 12.538], [-13.738, 7.932, 12.538], [-5.428, 7.05, 12.538], [-7.632, 7.932, 11.132], [-6.106, 0.0, 11.132], [-12.042, 9.694, 11.132], [-3.731, 8.813, 11.132], [-6.615, 2.644, 11.132], [-10.516, 1.763, 11.132], [-2.205, 0.881, 11.132], [-7.124, 5.288, 11.132], [-11.025, 4.407, 11.132], [-2.714, 3.525, 11.132], [-11.533, 7.05, 11.132], [-3.223, 6.169, 11.132], [-5.428, 7.05, 9.758], [-5.936, 9.694, 9.758], [-9.837, 8.813, 9.758], [-1.526, 7.932, 9.758], [-4.41, 1.763, 9.758], [-8.311, 0.881, 9.758], [0.0, 0.0, 9.758], [-4.919, 4.407, 9.758], [-8.82, 3.525, 9.758], [-0.509, 2.644, 9.758], [-9.328, 6.169, 9.758], [-1.018, 5.288, 9.758], [-3.223, 6.169, 8.248], [-3.731, 8.813, 8.248], [-7.632, 7.932, 8.248], [-11.533, 7.05, 8.248], [-2.205, 0.881, 8.248], [-6.106, 0.0, 8.248], [-12.042, 9.694, 8.248], [-2.714, 3.525, 8.248], [-6.615, 2.644, 8.248], [-10.516, 1.763, 8.248], [-7.124, 5.288, 8.248], [-11.025, 4.407, 8.248], [-1.018, 5.288, 7.062], [-1.526, 7.932, 7.062], [-5.428, 7.05, 7.062], [-9.328, 6.169, 7.062], [0.0, 0.0, 7.062], [-5.936, 9.694, 7.062], [-9.837, 8.813, 7.062], [-0.509, 2.644, 7.062], [-4.41, 1.763, 7.062], [-8.311, 0.881, 7.062], [-4.919, 4.407, 7.062], [-8.82, 3.525, 7.062]]}}], "notes_on_the_results": {"notes": ["in the first cell, the atoms of the sheet's lowest plane lie from 0.99 to 2.60 Å over the contact's top plane, and the barriers are means over places that differ by up to 0.34 eV", "in the second cell, the atoms of the sheet's lowest plane lie from 1.18 to 2.37 Å over the contact's top plane, and the barriers are means over places that differ by up to 0.26 eV", "a bond in the sheet has changed by over 10%, so the barriers only say where the free sheet's edges would lie"]}, "run_times": ["starting structure from the learned potential PET-MAD, 2 runs (90 to 102 atoms): 119 to 143 s each on 16 vCPUs (AMD EPYC).", "r²SCAN+rVV10 relaxation in our DFT code (90 atoms): 3,937 s on 16 vCPUs (AMD EPYC).", "r²SCAN+rVV10 single point in our DFT code, 2 runs (90 to 102 atoms): 198 to 223 s each on 60 vCPUs (AMD EPYC, Intel Xeon).", "r²SCAN+rVV10 single points on the whole and its two parts in our DFT code (90 atoms): 356 s on 16 vCPUs (AMD EPYC).", "r²SCAN+rVV10 relaxation in our DFT code, 2 runs (102 atoms): 3,400 to 3,506 s each on 60 vCPUs (Intel Xeon).", "r²SCAN+rVV10 single points on the whole and its two parts in our DFT code (102 atoms): 447 s on 60 vCPUs (Intel Xeon).", "single point in r²SCAN+rVV10, in our DFT code, 2 runs (72 to 84 atoms): 225 to 296 s each on 16 vCPUs (AMD EPYC, Intel Xeon)."]}